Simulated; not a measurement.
{"series": "The ions of PtMeₙ(cod), in the gas", "what_changes": "the number of Me ligands, n", "about": "These values are gathered from the members' own records, and the series may have further members that aren't given here. A pair of members is compared in the methods that have both. The methods disagree on it if two put it in opposite orders, each by more than any stated margin, and it's otherwise too close to tell if one is within that margin. Signs are counted likewise. A percentage is null where the mean size is within the margin. Agreement between methods doesn't show that they're right.", "quantities": [{"quantity": "the vertical ionisation energy, in eV", "methods_and_checks": ["Single points in PySCF, in a triple-zeta basis with diffuse functions (quadruple zeta for CCSD(T)), on ωB97X-D3(BJ) structures, with a shared spin–orbit shift and, unless the value is vertical, zero-point energy. A member may never have been made. The check that follows covers only the members that are marked as within it. On 24 measured vertical ionisation energies of transition metals' compounds (d⁰ and d¹⁰ halides and oxides, metallocenes and two carbonyls), ωB97M-V is off by a mean of 0.22 eV (2.3%), which passes the limit of 5% that was set beforehand, as do its trends."], "members": [{"member": "Pt(cod)", "ωB97M-V": 7.45, "PBE0-D3(BJ)": 7.5, "r²SCAN-D4": 7.47, "B2GP-PLYP-D3(BJ)": 7.75}, {"member": "PtMe(cod)", "ωB97M-V": 6.22, "PBE0-D3(BJ)": 6.2, "r²SCAN-D4": 6.27, "B2GP-PLYP-D3(BJ)": 6.23}, {"member": "PtMe2(cod)", "ωB97M-V": 7.82, "PBE0-D3(BJ)": 7.72, "r²SCAN-D4": 7.63, "B2GP-PLYP-D3(BJ)": 7.98}], "agreement": {"margin": 0.05, "all methods": {"on_each_member's_sign": {"agree": 3, "disagree": 0}, "on_each_pair's_order": {"agree": 3, "disagree": 0}}, "PBE0-D3(BJ) against ωB97M-V": {"on_each_member's_sign": {"agree": 3, "disagree": 0}, "on_each_pair's_order": {"agree": 3, "disagree": 0}, "mean_difference": -0.0233, "mean_absolute_difference_as_percent_of_the_mean_size": 0.8, "mean_absolute_difference_in_changes_between_members_as_percent_of_their_mean_size": 9.4}, "r²SCAN-D4 against ωB97M-V": {"on_each_member's_sign": {"agree": 3, "disagree": 0}, "on_each_pair's_order": {"agree": 3, "disagree": 0}, "mean_difference": -0.04, "mean_absolute_difference_as_percent_of_the_mean_size": 1.2, "mean_absolute_difference_in_changes_between_members_as_percent_of_their_mean_size": 15.0}, "B2GP-PLYP-D3(BJ) against ωB97M-V": {"on_each_member's_sign": {"agree": 3, "disagree": 0}, "on_each_pair's_order": {"agree": 3, "disagree": 0}, "mean_difference": 0.157, "mean_absolute_difference_as_percent_of_the_mean_size": 2.2, "mean_absolute_difference_in_changes_between_members_as_percent_of_their_mean_size": 18.1}}}, {"quantity": "the adiabatic ionisation energy, in eV", "methods_and_checks": ["Single points in PySCF, in a triple-zeta basis with diffuse functions (quadruple zeta for CCSD(T)), on ωB97X-D3(BJ) structures, with a shared spin–orbit shift and, unless the value is vertical, zero-point energy. A member may never have been made. Each ion has the lowest form that any start reached. Other isomers weren't searched for, and may lie lower. The check that follows covers only the members that are marked as within it. On 23 measured adiabatic ionisation energies of transition metals' compounds (small oxides, carbonyls, Cp compounds and three monofluorides), ωB97M-V is off by a mean of 0.22 eV (2.9%), which passes the limit of 5% that was set beforehand, as do its trends."], "members": [{"member": "Pt(cod)", "note": "Pt(cod)⁺ has 2 new Pt–C contacts at a bonding distance (2.17, 2.18 Å). So this value isn't comparable with an intact ion's.", "ωB97M-V": 5.85, "PBE0-D3(BJ)": 5.84, "r²SCAN-D4": 5.85, "B2GP-PLYP-D3(BJ)": 6.02}, {"member": "PtMe(cod)", "ωB97M-V": 5.91, "PBE0-D3(BJ)": 5.85, "r²SCAN-D4": 5.92, "B2GP-PLYP-D3(BJ)": 5.84}, {"member": "PtMe2(cod)", "ωB97M-V": 7.6, "PBE0-D3(BJ)": 7.51, "r²SCAN-D4": 7.43, "B2GP-PLYP-D3(BJ)": 7.67}], "agreement": {"margin": 0.05, "all methods": {"on_each_member's_sign": {"agree": 3, "disagree": 0}, "on_each_pair's_order": {"agree": 2, "disagree": 1}}, "PBE0-D3(BJ) against ωB97M-V": {"on_each_member's_sign": {"agree": 3, "disagree": 0}, "on_each_pair's_order": {"agree": 2, "disagree": 0, "too_close_to_tell": 1}, "mean_difference": -0.0533, "mean_absolute_difference_as_percent_of_the_mean_size": 0.8, "mean_absolute_difference_in_changes_between_members_as_percent_of_their_mean_size": 4.6}, "r²SCAN-D4 against ωB97M-V": {"on_each_member's_sign": {"agree": 3, "disagree": 0}, "on_each_pair's_order": {"agree": 3, "disagree": 0}, "mean_difference": -0.0533, "mean_absolute_difference_as_percent_of_the_mean_size": 0.9, "mean_absolute_difference_in_changes_between_members_as_percent_of_their_mean_size": 10.3}, "B2GP-PLYP-D3(BJ) against ωB97M-V": {"on_each_member's_sign": {"agree": 3, "disagree": 0}, "on_each_pair's_order": {"agree": 2, "disagree": 1}, "mean_difference": 0.0567, "mean_absolute_difference_as_percent_of_the_mean_size": 1.6, "mean_absolute_difference_in_changes_between_members_as_percent_of_their_mean_size": 13.7}}}, {"quantity": "the adiabatic electron affinity, in eV", "methods_and_checks": ["Single points in PySCF, in a triple-zeta basis with diffuse functions (quadruple zeta for CCSD(T)), on ωB97X-D3(BJ) structures, with a shared spin–orbit shift and, unless the value is vertical, zero-point energy. A member may never have been made. Each ion has the lowest form that any start reached. Other isomers weren't searched for, and may lie lower. The check that follows covers only the members that are marked as within it. On 36 measured adiabatic electron affinities of transition metals' compounds (mostly oxides and carbonyls, with only two halides), ωB97M-V is off by a mean of 0.20 eV (9.8%), which passes the limit of 12% that was set beforehand, as do its trends."], "members": [{"member": "Pt(cod)", "ωB97M-V": 0.6, "PBE0-D3(BJ)": 0.67, "r²SCAN-D4": 0.79, "B2GP-PLYP-D3(BJ)": 0.65}, {"member": "PtMe(cod)", "note": "PtMe(cod)⁻ has 2 stretched or broken Pt–C bonds (3.23, 3.50 Å). So this value isn't comparable with an intact ion's.", "ωB97M-V": 1.18, "PBE0-D3(BJ)": 1.13, "r²SCAN-D4": 1.1, "B2GP-PLYP-D3(BJ)": 1.32}, {"member": "PtMe2(cod)", "note": "In ωB97M-V the anion lies above the neutral and a free electron, so it's at best metastable. PtMe2(cod)⁻ holds its electron so weakly that more diffuse functions might bind it markedly more.", "ωB97M-V": -0.19, "PBE0-D3(BJ)": -0.15, "r²SCAN-D4": -0.1, "B2GP-PLYP-D3(BJ)": -0.18}], "agreement": {"margin": 0.05, "all methods": {"on_each_member's_sign": {"agree": 3, "disagree": 0}, "on_each_pair's_order": {"agree": 3, "disagree": 0}}, "PBE0-D3(BJ) against ωB97M-V": {"on_each_member's_sign": {"agree": 3, "disagree": 0}, "on_each_pair's_order": {"agree": 3, "disagree": 0}, "mean_difference": 0.02, "mean_absolute_difference_as_percent_of_the_mean_size": 8.1, "mean_absolute_difference_in_changes_between_members_as_percent_of_their_mean_size": 8.8}, "r²SCAN-D4 against ωB97M-V": {"on_each_member's_sign": {"agree": 3, "disagree": 0}, "on_each_pair's_order": {"agree": 3, "disagree": 0}, "mean_difference": 0.0667, "mean_absolute_difference_as_percent_of_the_mean_size": 18.3, "mean_absolute_difference_in_changes_between_members_as_percent_of_their_mean_size": 19.7}, "B2GP-PLYP-D3(BJ) against ωB97M-V": {"on_each_member's_sign": {"agree": 3, "disagree": 0}, "on_each_pair's_order": {"agree": 3, "disagree": 0}, "mean_difference": 0.0667, "mean_absolute_difference_as_percent_of_the_mean_size": 10.2, "mean_absolute_difference_in_changes_between_members_as_percent_of_their_mean_size": 9.5}}}, {"quantity": "the peak of the total cross section for ionisation by electrons, in Å²", "methods_and_checks": ["The binary-encounter-Bethe (BEB) model, on PySCF's Hartree–Fock orbitals with its threshold moved to DFT's ionisation energy, or on G₀W₀'s levels from ωB97X-D3(BJ). Both have core potentials beyond Ne. On 1 measured peak cross section of a transition metal's compound, BEB on Hartree–Fock's levels is off by 0.30 Å² (2.0%), but that is too few to judge."], "members": [{"member": "Pt(cod)", "BEB on Hartree–Fock's levels": 27.0, "BEB on G₀W₀'s levels": 31.3}, {"member": "PtMe(cod)", "BEB on Hartree–Fock's levels": 28.4, "BEB on G₀W₀'s levels": 33.9}, {"member": "PtMe2(cod)", "BEB on Hartree–Fock's levels": 31.1, "BEB on G₀W₀'s levels": 36.8}], "agreement": {"BEB on G₀W₀'s levels against BEB on Hartree–Fock's levels": {"on_each_member's_sign": {"agree": 3, "disagree": 0}, "on_each_pair's_order": {"agree": 3, "disagree": 0}, "mean_difference": 5.17, "mean_absolute_difference_as_percent_of_the_mean_size": 17.9, "mean_absolute_difference_in_changes_between_members_as_percent_of_their_mean_size": 34.1}}}, {"quantity": "the mean static electronic polarisability, in Å³", "methods_and_checks": ["ωB97M-V without its VV10 term, in PySCF, with all electrons in x2c-TZVPPall and diffuse functions. The polarisability is the electronic part alone, from the dipole in small static fields. The check that follows covers only the members that are marked as within it. On 16 measured polarisabilities (of hydrides, halides, three metallocenes and OsO4), ωB97M-V is off by a mean of 0.31 Å³ (3.6%), which passes the limit of 6% that was set beforehand, as do its trends."], "members": [{"member": "Pt(cod)", "ωB97M-V": 19.0}, {"member": "PtMe(cod)", "ωB97M-V": 21.0}, {"member": "PtMe2(cod)", "ωB97M-V": 22.8}]}]}